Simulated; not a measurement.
{"formula": "KTlPb2Br6", "space_group": "R3", "property": "refractive index and optical absorption", "method": {"name": "r²SCAN+rVV10 by independent particles, moved to HSE06's gap, without excitons, local fields, phonons or spin–orbit coupling", "program": "dft", "known_error": "In our tests on 54 crystals with direct gaps over 1.2 eV, it missed the refractive index measured below the gap by 3% on average, while Abbe numbers were about a quarter too high, and absorption near the edge was often only half the measured."}, "notes": ["The onsets share the error of HSE06's gap. In our tests on 56 compounds of Tl, Pb or Bi, HSE06 without spin–orbit coupling missed the measured gap by 0.5 eV on average, and was usually too wide.", "If this is a halide perovskite, its gap with the coupling is far too narrow: in our tests by 0.5 eV with germanium, and in static cubic cells by 1.1 to 2.1 with tin and 1.5 with lead.", "The remaining notes are on the crystal's structure and ground state.", "Without spin–orbit coupling, the gap in r²SCAN+rVV10 of a halide of Tl or Pb is typically about 10% too narrow.", "With spin–orbit coupling a gap in r²SCAN+rVV10 is usually too narrow, so it needn't be nearer the real one than the gap without."], "caution": "Some of these results are doubtful; see the notes after them.", "values": {"refractive_index_at_long_wavelengths": 2.08, "electronic_permittivity": 4.31, "refractive_index_at_589_nm": 2.19, "refractive_index_at_589_nm_by_polarisation": {"across c": 2.21, "along c": 2.16}, "birefringence_at_long_wavelengths": 0.041, "birefringence_at_589_nm": 0.048, "abbe_number": 12, "onset_of_direct_absorption_at_1_per_μm_eV": 3.28, "onset_above_band_gap_eV": 0.02, "onset_of_direct_absorption_at_10_per_μm_eV": 3.71, "direct_absorption_at_589_nm_per_μm": 0, "efficiency_of_an_ideal_solar_cell_0.5_μm_thick_by_direct_absorption_percent": 2.3}, "structure": {"cell": {"a": 8.083, "c": 19.793}, "sites": [["K", "3a", 0, 0, 0], ["Tl", "3a", 0, 0, 0.5022], ["Pb", "3a", 0, 0, 0.285], ["Pb", "3a", 0, 0, 0.7838], ["Br", "9b", 0.0212, 0.6167, 0.5446], ["Br", "9b", 0.0247, 0.397, 0.0462]], "relaxed_in": "r²SCAN+rVV10", "starting_structure": "a calculated one from the Alexandria database"}, "ground_state": {"method": "r²SCAN+rVV10", "program": "dft", "energy_above_hull_meV_per_atom": 52, "magnetic_order": "none"}, "notes_on_the_results": {"notes": ["Every transition is moved up by 0.32 eV, which makes the least direct gap 3.28 eV, as in HSE06. That is also its band gap, to within 0.02 eV.", "The transition across r²SCAN+rVV10's least direct gap, at Γ, is allowed: its Kane energy 2|p|²/m is 4.61 eV, as a mean over polarisations (6.9 across c and 0.00 along c). That is summed over the 2 transitions within about 0.03 eV of the lowest. Another strong transition lies only 0.11 eV higher, and isn't counted.", "The polarisations' onsets lie close together: their spread, from where one reaches 1 per μm to where all do, is 0.03 eV.", "Up to 10 eV, the mean ε₂, smoothed by 0.1 eV, has peaks of 4.3 at 4.4 eV, 7.1 at 5.2 eV and 6.1 at 6.2 eV.", "Spin–orbit coupling, which is left out, narrows the least direct gap by 1.15 eV, and may move the onsets by as much. The Abbe number would be lower, with the edge so near to blue light. A solar cell's efficiency could be far from this one."]}, "run_times": {"this_property": ["HSE06 single point with band energies (10 atoms, 3×3×3 k-mesh, bands at 3 k-points): 38 s on 16 vCPUs (Intel Xeon).", "r²SCAN+rVV10 single point with independent-particle optics (10 atoms, 4×4×4 k-mesh, 110 bands, k·p interpolation between the k-points): 81 s on 4 vCPUs (Intel Xeon).", "r²SCAN+rVV10 single point with independent-particle optics (10 atoms, 4×4×4 k-mesh, 1 k-point for the optics, 26 empty bands): 65 s on 4 vCPUs (Intel Xeon).", "Together these used 20 vCPU-minutes."]}}